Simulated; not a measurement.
{"formula": "Ba8AgN2", "space_group": "C2/m", "property": "magnetic moments under pressure", "method": {"name": "r²SCAN+rVV10, from cells of slightly less and more volume with the shape and atoms relaxed, at 0 K", "program": "dft", "known_error": "In our tests of r²SCAN on three strongly magnetic metals, the net moment's fall with pressure was within 12% of the measured one in two of them, but three times too small in YFe₂, and in 29 crystals whose d ln m/d ln V was 1 or more, another meta-GGA found no magnetic order in half, and typically differed by a factor of two in the rest."}, "notes": ["Its molecules, chains or layers are only weakly bound to one another, so the modulus, and any slope per GPa, is rough.", "The remaining notes are on the crystal's structure and ground state.", "r²SCAN+rVV10 can give a metal moments that are too large, or that the real one lacks, and can choose the wrong order."], "caution": "The crystal's structure or ground state is in some doubt; see the notes after the results.", "structure": {"cell": {"a": 14.5, "b": 10.766, "c": 7.378, "beta": 91.26}, "sites": [["Ba", "4i", 0.18, 0, 0.306], ["Ba", "4i", 0.3609, 0, 0.7458], ["Ba", "8j", 0.1191, 0.1921, 0.7493], ["Ag", "2a", 0, 0, 0], ["N", "4i", 0.1979, 0, 0.6427]], "relaxed_in": "r²SCAN+rVV10", "starting_structure": "a calculated one from the Alexandria database"}, "values": {"log_moment_slope_with_log_volume": -0.23, "hydrostatic_bulk_modulus_GPa": 7.2}, "ground_state": {"method": "r²SCAN+rVV10", "program": "dft", "energy_above_hull_meV_per_atom": 56, "magnetic_order": "ferromagnetic", "kind_of_order_is_decided_in_this_method": false}, "notes_on_the_results": {"notes": ["With 2% less and more volume (steps of 0.02 in ln V), and the shape and atoms relaxed, in the same magnetic order, the pressure changes by +0.15 and −0.14 GPa, which is a bulk modulus of 7.2 GPa. Each 1% of volume changes a by 0.26%, b by 0.37% and c by 0.37%, and the angles too.", "The integral of the spin density's size, which is 0.26 μB per atom, changes by +0.53% when squeezed and by −0.38% when stretched, so d ln m/d ln V is −0.23. The net moment changes by +0.034 and −0.022 μB per formula unit.", "The remaining notes are on the crystal's structure and ground state.", "The crystal's relaxation moved far from the starting structure.", "The magnetic order is undecided, since no order with opposed spins was tried."]}, "run_times": {"this_property": ["r²SCAN+rVV10 relaxation in a fixed cell, 9 runs (11 atoms, 180 k-points, spin-polarised): from 89 s (1 step) to 5.1 min (4 steps) on 16 vCPUs (Intel Xeon), summing to 30 min."]}}